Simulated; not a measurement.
{"formula": "CdBrCl", "space_group": "R3m", "property": "spin–orbit splittings at the band edges", "method": {"name": "r²SCAN with spin–orbit coupling", "program": "dft", "known_error": "In our tests on 11 semiconductors with no atom heavier than tellurium, r²SCAN's split-off energies were typically 5% under the measured ones (in Carrier and Wei, arXiv:cond-mat/0403409), while its gaps are usually too narrow, and its spin splittings have had only one test against measurement (Sakano et al., arXiv:1205.3005)."}, "notes": ["The bands, and so the gap, were made self-consistent with spin–orbit coupling, with no atom moved.", "Coordinates of k are in the reciprocal axes of the conventional cell.", "The remaining notes are on the crystal's structure and ground state.", "The gap of a halide in r²SCAN+rVV10 is typically 25 to 35% too narrow, by our tests."], "structure": {"cell": {"a": 3.91, "c": 18.154}, "sites": [["Cd", "3a", 0, 0, 0], ["Br", "3a", 0, 0, 0.2456], ["Cl", "3a", 0, 0, 0.7441]], "relaxed_in": "r²SCAN+rVV10", "starting_structure": "a calculated one from the Alexandria database"}, "values": {"r²SCAN_gap_without_the_coupling_eV": 3.59, "r²SCAN_gap_with_the_coupling_eV": 3.44, "valence_top_at": "zone-boundary point k = (0, 0, 1.5)", "conduction_bottom_at": "Γ", "valence_spin_splitting_meV": 0, "valence_spin_splitting_coefficient_α_eV_Å": "under 0.05", "conduction_spin_splitting_meV": 0, "conduction_spin_splitting_coefficient_α_eV_Å": 0.14}, "ground_state": {"method": "r²SCAN+rVV10", "program": "dft", "energy_above_hull_meV_per_atom": 6, "magnetic_order": "none"}, "notes_on_the_results": {"notes": ["Without the coupling, neither edge is a threefold level that lies clear of the other bands, so no split-off energy is given.", "Spins at the valence edge: the band's two branches lie within 1 meV of each other. Near the zone-boundary point k = (0, 0, 1.5) they have no splitting that is linear in k, or one with a coefficient under 0.05 eV Å.", "Spins at the conduction edge: the band's two branches lie within 1 meV of each other. Near Γ they part by 2αk, with a linear coefficient α of 0.14 eV Å across [0 0 1] and next to nothing along it. The spins circle round the point at right angles to k, in Rashba's pattern. Their component along any one axis makes up at most 50% of their squared length, with each direction of k weighted by its splitting squared. Rashba's pattern makes up 100% of the spins' squared length, with the same weights."]}, "run_times": {"this_property": ["r²SCAN single point, 2 runs (3 atoms): 8 s (108 k-points) and 14 s (500 k-points) on 4 vCPUs (Intel Xeon).", "r²SCAN single point with band energies, 2 runs (3 atoms, 108 k-points): 5 s (bands at 6 k-points) and 14 s (bands at 99 k-points) on 4 vCPUs (Intel Xeon).", "r²SCAN+SOC single point with band energies (3 atoms, 108 k-points, with a search for the band edges over many further k-points): 16 s on 4 vCPUs (Intel Xeon).", "Together these used 3.8 vCPU-minutes."]}}